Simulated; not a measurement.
{"material": "amorphous SiO₂/largely crystalline HfO₂ with an oxide layer of Bi, at 10.9×10¹⁴ cations/cm²", "family": "thinner and thicker dipole layers between amorphous silica and largely crystalline hafnia", "design": {"dopant": "Bi", "codopant": null, "share": 50, "cations": 12}, "added_cations_1e14_per_cm2": {"Bi": 10.88}, "method": "Learned potentials made this structure. NEP89 quenched the two films, and PET-MAD relaxed them, and then, with every mass set to 25 u, melted the middle of the stack at 5000 K, held it at 3200 K for 4.5 ps, cooled it to 1400 K in 9 ps and then to 100 K, and relaxed it. r²SCAN at 500 eV (PAW, Γ point, dipole correction) then relaxed it for up to 12 steps, towards 0.12 eV/Å. Atoms tagged 0 stayed where the potentials put them, and those tagged 2 moved as one body. The undoped stacks' and crystalline oxides' values were calculated beforehand in the DFT code, with the same PAW files. A threshold shift is the vacuum step of a blank, which is the same stack with a layer of HfO₂, less this stack's. The blank's layer has as many cations as this one. What HSE06 adds to the blank is taken from a blank with eight. No cell was tested for whether bonds still join the silica to the hafnia.", "check_against_measurements": "At this dose the method failed its check. With La, Al and Y, mean shifts from the blank were 0.37 V off, where predicting no shift gives 0.29, though the three came out in the measured order. From the stack with no layer, which wasn't the check's zero, they were 0.20 V off. The measured values were interpolated or scaled from other doses, and the other elements and quantities are unchecked at this one. No measured shift was compared for Bi.", "limits": "There is no silicon channel, gate metal or fixed charge, and the layer was put at the interface by hand. The potentials have no explicit long-range electrostatics. PET-MAD's energies favour large dipoles more than r²SCAN's do, so it probably exaggerates differences between layers. The slab's free faces can set its gap. The melt's height is fixed by an assumed volume for each oxide, which the added thickness mostly repeats.", "note": "This is one small glass. Its step scatters from glass to glass by 0.6 to 1.2 V, depending on the layer, so only the mean of many is a prediction. A state's shares are as the DFT code divides it among the atoms, and another division would give other shares.", "zero_of_the_shifts": "The blank only adds HfO₂ to HfO₂, which should shift nothing, yet its vacuum step lies 0.41 ± 0.05 V from that of the stack with no layer, for an unknown cause. So the zero of these shifts is unsure by about that much, and those from the blank were mostly more negative than the measured ones.", "threshold_shift_of_all_cells_V": {"mean": -0.987, "standard_error": 0.062, "cells": 127, "mean_from_the_stack_with_no_layer": -0.577}, "r2SCAN": {"vacuum_step_hafnia_less_silica_eV": 0.21, "slab_gap_eV": 3.05, "highest_filled_state_shares": {"Si": 0.0, "O": 0.95, "Hf": 0.04, "Bi": 0.01}, "lowest_empty_state_shares": {"Si": 0.02, "O": 0.48, "Hf": 0.01, "Bi": 0.5}, "threshold_shift_V": -1.525, "largest_force_left_eV_per_angstrom": 0.119, "dopants": {"Bi": {"effective_coordination_number": 3.34, "oxygen_bond_angstrom": 2.155, "share_of_its_oxygens_on_Si": 0.2, "share_of_its_oxygens_on_Hf": 0.53}}, "Si_O_Si_bridges": 45, "oxygens_on_one_Si": 6, "O_O_bonds": 0}, "structure_from_the_learned_potentials": {"cell_angstrom": [10.5, 10.5, 31.0], "elements": "Si Si Si Si O Si O O O O O O O O Si O Si O O O O Si Si O Si O Si Si O Si O Si O O Si O O Si Si O Si O O O Si O Si O O O O O O O O Si O O O Si O O O O O O Si O O O Si O O O O Hf Hf Hf O O Hf O Hf O Hf O O Hf O O Hf Hf O O Hf Hf O O Hf Hf O O O O Hf O O Hf O Hf O O Hf O O O O O O O Hf O O O O Hf Hf O O O O O Hf Hf O O O O O O O O Hf Hf Bi O O Bi Bi Bi Bi O O O Bi O O O O Bi O O O Bi Bi O O O Bi O Bi Bi O O", "tags": "101101010100101010011001100100000010100100011100110111110010110101011110122222222111122111122121111111221112212121212212111211212211122212122222111111111111111111111111111111", "positions_angstrom": [[5.23, 1.19, 10.933], [0.029, 0.477, 6.135], [2.688, 2.03, 12.264], [1.248, 1.159, 9.723], [0.359, 4.674, 5.496], [9.421, 2.714, 10.87], [9.82, 3.483, 7.518], [4.302, 1.718, 12.182], [0.684, 6.24, 7.705], [3.352, 8.442, 12.757], [0.181, 1.954, 5.483], [3.672, 9.9, 7.787], [10.001, 7.455, 10.031], [10.15, 7.222, 5.507], [4.697, 3.865, 9.39], [7.643, 7.976, 5.585], [10.327, 6.129, 9.104], [6.54, 6.491, 7.383], [8.519, 3.264, 5.215], [4.579, 10.487, 10.082], [0.846, 8.344, 12.014], [5.299, 6.483, 8.394], [2.772, 0.63, 7.186], [2.144, 1.521, 13.687], [8.126, 10.486, 11.052], [7.267, 3.893, 7.437], [9.726, 9.904, 8.656], [2.088, 4.811, 10.904], [4.418, 3.445, 7.886], [9.18, 8.419, 6.011], [9.658, 9.838, 5.335], [4.358, 3.107, 6.316], [4.987, 6.878, 5.304], [2.139, 1.494, 8.414], [9.548, 3.913, 13.754], [1.559, 10.446, 6.343], [2.315, 8.179, 20.063], [0.732, 6.16, 6.075], [6.57, 6.749, 5.794], [5.12, 7.984, 9.061], [3.713, 6.039, 5.967], [9.44, 8.628, 7.63], [3.912, 6.239, 7.571], [5.427, 2.59, 10.103], [4.041, 9.201, 9.248], [2.482, 6.255, 11.56], [8.556, 4.02, 8.392], [9.779, 0.637, 7.579], [7.947, 7.418, 15.195], [9.249, 6.799, 12.639], [2.232, 6.563, 5.574], [0.246, 2.389, 9.999], [5.531, 5.276, 9.477], [8.774, 9.197, 11.814], [8.34, 3.233, 9.788], [9.802, 7.881, 11.618], [7.074, 5.351, 5.144], [8.817, 5.601, 8.715], [9.595, 3.705, 12.115], [9.993, 3.36, 5.906], [0.705, 5.115, 10.079], [2.104, 1.065, 11.083], [3.708, 4.437, 5.619], [0.521, 10.182, 9.587], [3.584, 1.677, 6.227], [0.216, 4.927, 14.255], [7.146, 3.866, 5.812], [3.229, 4.241, 9.932], [2.822, 8.532, 10.133], [8.346, 10.146, 9.492], [2.383, 7.911, 11.59], [5.812, 2.971, 5.582], [0.835, 2.795, 21.889], [0.776, 6.649, 25.803], [7.779, 6.648, 25.796], [4.279, 0.03, 24.325], [6.028, 2.694, 25.426], [7.778, 0.032, 24.327], [6.028, 4.165, 24.033], [9.53, 6.693, 23.84], [9.527, 2.694, 25.433], [6.392, 0.518, 19.97], [2.717, 2.953, 17.864], [7.795, 2.815, 21.903], [0.715, 9.524, 20.487], [6.029, 6.692, 23.84], [9.529, 4.165, 24.042], [4.313, 4.314, 20.496], [2.504, 5.629, 20.202], [10.037, 6.203, 16.777], [7.855, 9.487, 20.629], [7.779, 5.28, 24.323], [7.774, 3.842, 25.853], [0.864, 9.262, 18.314], [0.779, 5.282, 24.329], [7.86, 4.302, 20.391], [2.622, 3.059, 20.026], [9.749, 2.441, 14.448], [0.751, 4.275, 20.472], [2.56, 1.641, 21.691], [1.352, 1.646, 17.335], [0.713, 0.289, 22.203], [2.525, 1.445, 23.843], [2.527, 9.418, 24.042], [9.555, 1.702, 21.691], [0.776, 8.079, 21.991], [2.323, 0.323, 20.236], [0.776, 0.032, 24.329], [6.03, 1.442, 23.843], [6.063, 6.996, 21.703], [2.524, 6.696, 23.845], [9.552, 3.068, 20.12], [4.278, 5.28, 24.324], [4.258, 1.604, 17.927], [4.28, 6.647, 25.799], [5.395, 8.41, 14.772], [9.527, 9.416, 24.037], [4.279, 3.84, 25.851], [4.369, 0.314, 22.047], [6.029, 9.414, 24.036], [6.048, 1.714, 21.703], [7.757, 0.294, 22.192], [4.28, 5.564, 22.168], [0.778, 1.399, 25.804], [7.75, 5.556, 22.113], [9.536, 6.937, 21.747], [2.528, 2.694, 25.429], [5.388, 5.456, 15.403], [7.777, 9.09, 25.853], [0.775, 9.092, 25.854], [0.814, 5.531, 22.194], [4.293, 2.83, 21.926], [2.506, 6.94, 21.767], [2.527, 7.944, 25.43], [4.279, 9.089, 25.853], [0.778, 3.842, 25.856], [7.795, 8.093, 22.12], [7.778, 1.399, 25.802], [4.262, 8.058, 21.743], [4.277, 1.398, 25.798], [2.528, 4.166, 24.04], [9.528, 1.445, 23.846], [6.028, 7.942, 25.426], [9.527, 7.943, 25.426], [9.679, 4.201, 17.201], [8.998, 1.278, 11.511], [9.463, 8.319, 20.211], [3.362, 8.849, 14.827], [3.377, 5.078, 14.623], [10.323, 0.29, 17.416], [10.283, 6.953, 14.847], [2.543, 6.956, 15.304], [2.152, 3.597, 12.045], [8.116, 4.503, 14.271], [7.14, 9.489, 15.184], [7.88, 4.457, 18.331], [6.622, 0.475, 11.44], [9.522, 0.328, 20.169], [0.973, 4.298, 18.4], [6.285, 1.648, 18.115], [6.034, 3.103, 20.099], [6.295, 8.327, 20.101], [5.995, 5.655, 20.147], [6.824, 6.136, 13.914], [5.633, 6.034, 17.83], [4.278, 4.499, 18.384], [9.605, 5.571, 20.27], [2.778, 3.949, 16.148], [4.263, 9.487, 20.086], [0.133, 10.035, 15.411], [1.999, 7.009, 18.278], [0.166, 0.694, 13.692], [4.035, 7.47, 18.003], [6.738, 10.158, 17.062]]}, "structure_after_r2SCAN": {"cell_angstrom": [10.5, 10.5, 31.0], "elements": "Si Si Si Si O Si O O O O O O O O Si O Si O O O O Si Si O Si O Si Si O Si O Si O O Si O O Si Si O Si O O O Si O Si O O O O O O O O Si O O O Si O O O O O O Si O O O Si O O O O Hf Hf Hf O O Hf O Hf O Hf O O Hf O O Hf Hf O O Hf Hf O O Hf Hf O O O O Hf O O Hf O Hf O O Hf O O O O O O O Hf O O O O Hf Hf O O O O O Hf Hf O O O O O O O O Hf Hf Bi O O Bi Bi Bi Bi O O O Bi O O O O Bi O O O Bi Bi O O O Bi O Bi Bi O O", "tags": "101101010100101010011001100100000010100100011100110111110010110101011110122222222111122111122121111111221112212121212212111211212211122212122222111111111111111111111111111111", "positions_angstrom": [[5.286, 1.197, 10.906], [0.029, 0.477, 6.135], [2.749, 2.033, 12.239], [1.263, 1.148, 9.727], [0.359, 4.674, 5.496], [9.448, 2.697, 10.86], [9.82, 3.483, 7.518], [4.362, 1.741, 12.139], [0.684, 6.24, 7.705], [3.415, 8.472, 12.744], [0.181, 1.954, 5.483], [3.672, 9.9, 7.787], [10.037, 7.471, 10.0], [10.15, 7.222, 5.507], [4.717, 3.865, 9.385], [7.643, 7.976, 5.585], [10.338, 6.124, 9.11], [6.54, 6.491, 7.383], [8.519, 3.264, 5.215], [4.639, 10.503, 10.04], [0.901, 8.365, 11.979], [5.299, 6.483, 8.394], [2.772, 0.63, 7.186], [2.255, 1.498, 13.66], [8.161, 10.475, 11.053], [7.267, 3.893, 7.437], [9.726, 9.904, 8.656], [2.113, 4.821, 10.905], [4.418, 3.445, 7.886], [9.18, 8.419, 6.011], [9.658, 9.838, 5.335], [4.358, 3.107, 6.316], [4.987, 6.878, 5.304], [2.139, 1.494, 8.414], [9.742, 3.85, 13.726], [1.559, 10.446, 6.343], [2.943, 7.934, 19.851], [0.732, 6.16, 6.075], [6.57, 6.749, 5.794], [5.146, 7.99, 9.041], [3.713, 6.039, 5.967], [9.44, 8.628, 7.63], [3.912, 6.239, 7.571], [5.48, 2.597, 10.071], [4.072, 9.21, 9.243], [2.517, 6.267, 11.546], [8.556, 4.02, 8.392], [9.779, 0.637, 7.579], [8.271, 7.348, 15.165], [9.353, 6.763, 12.592], [2.232, 6.563, 5.574], [0.261, 2.374, 9.976], [5.552, 5.275, 9.459], [8.825, 9.183, 11.791], [8.36, 3.226, 9.784], [9.868, 7.876, 11.6], [7.074, 5.351, 5.144], [8.817, 5.601, 8.715], [9.665, 3.691, 12.081], [9.993, 3.36, 5.906], [0.729, 5.114, 10.068], [2.152, 1.062, 11.062], [3.708, 4.437, 5.619], [0.53, 10.177, 9.574], [3.584, 1.677, 6.227], [0.459, 4.845, 14.136], [7.146, 3.866, 5.812], [3.261, 4.259, 9.93], [2.867, 8.546, 10.13], [8.35, 10.149, 9.484], [2.443, 7.925, 11.597], [5.812, 2.971, 5.582], [1.474, 2.542, 21.717], [1.424, 6.388, 25.603], [8.427, 6.388, 25.596], [4.927, -0.231, 24.125], [6.676, 2.434, 25.226], [8.426, -0.229, 24.127], [6.676, 3.904, 23.833], [10.179, 6.433, 23.64], [10.176, 2.434, 25.232], [7.038, 0.275, 19.769], [3.298, 2.739, 17.69], [8.434, 2.566, 21.7], [1.354, 9.272, 20.294], [6.678, 6.432, 23.64], [10.177, 3.905, 23.842], [4.946, 4.059, 20.307], [3.149, 5.396, 20.002], [10.481, 6.02, 16.73], [8.488, 9.218, 20.428], [8.427, 5.019, 24.123], [8.422, 3.582, 25.653], [1.442, 9.082, 18.113], [1.427, 5.021, 24.128], [8.497, 4.048, 20.216], [3.233, 2.816, 19.839], [9.94, 2.367, 14.387], [1.384, 4.027, 20.315], [3.194, 1.393, 21.502], [1.848, 1.49, 17.227], [1.345, 0.034, 21.997], [3.173, 1.185, 23.643], [3.175, 9.157, 23.842], [10.195, 1.444, 21.504], [1.418, 7.83, 21.8], [2.974, 0.068, 20.05], [1.424, -0.228, 24.129], [6.678, 1.182, 23.643], [6.698, 6.738, 21.508], [3.173, 6.436, 23.645], [10.204, 2.817, 19.923], [4.926, 5.02, 24.124], [4.822, 1.395, 17.723], [4.928, 6.386, 25.598], [5.735, 8.308, 14.518], [10.175, 9.156, 23.837], [4.927, 3.579, 25.651], [5.028, 0.051, 21.827], [6.677, 9.154, 23.836], [6.69, 1.45, 21.516], [8.407, 0.041, 21.987], [4.916, 5.31, 21.967], [1.426, 1.139, 25.604], [8.389, 5.31, 21.913], [10.172, 6.69, 21.554], [3.176, 2.433, 25.229], [5.743, 5.396, 15.279], [8.425, 8.83, 25.653], [1.423, 8.831, 25.654], [1.463, 5.284, 21.991], [4.929, 2.574, 21.728], [3.151, 6.702, 21.578], [3.175, 7.684, 25.23], [4.927, 8.828, 25.652], [1.426, 3.582, 25.656], [8.432, 7.845, 21.926], [8.426, 1.139, 25.602], [4.899, 7.812, 21.536], [4.926, 1.137, 25.598], [3.176, 3.906, 23.84], [10.176, 1.185, 23.646], [6.677, 7.682, 25.226], [10.175, 7.683, 25.226], [10.29, 3.968, 17.078], [9.031, 1.265, 11.501], [10.102, 8.062, 20.015], [3.71, 8.712, 14.834], [3.789, 4.977, 14.494], [10.823, 0.131, 17.374], [10.613, 6.844, 14.857], [2.868, 6.807, 15.184], [2.186, 3.584, 12.012], [8.356, 4.471, 14.307], [7.486, 9.382, 15.053], [8.483, 4.157, 18.159], [6.66, 0.473, 11.432], [10.161, 0.085, 19.961], [1.611, 4.145, 18.235], [6.848, 1.452, 17.949], [6.657, 2.834, 19.898], [6.933, 8.061, 19.899], [6.62, 5.387, 19.96], [7.172, 6.133, 13.791], [6.214, 5.791, 17.616], [4.886, 4.242, 18.19], [10.234, 5.318, 20.08], [3.246, 3.768, 15.971], [4.904, 9.255, 19.881], [0.443, 9.917, 15.304], [2.589, 6.708, 18.115], [0.335, 0.599, 13.634], [4.598, 7.175, 17.717], [7.141, 9.884, 16.97]]}, "run_times": ["melt and quench of 2 cells with the learned potential PET-MAD, 64 runs (174 atoms): 2,103 to 5,799 s each on 4 vCPUs (AMD EPYC, Intel Xeon).", "r²SCAN relaxation, 127 runs (174 atoms): 125 to 728 s each on 16 vCPUs (AMD EPYC, Intel Xeon).", "HSE06 single point, 4 runs (174 atoms): 515 to 901 s each on 16 vCPUs (AMD EPYC)."]}